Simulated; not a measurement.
{"material": "amorphous Ti₃₀Si₂₆Ta₂₅Nb₁₉ oxide", "family": "optical oxide films and glasses", "design": {"base": "Ti", "second": "Ta", "second_percent": 25, "third": "Si", "third_percent": 26, "fourth": "Nb", "fourth_percent": 19}, "nominal_atomic_percent": {"Nb": 5.9, "O": 68.94, "Si": 8.07, "Ta": 7.76, "Ti": 9.32}, "method": "One cell of this glass, which learned potentials quenched from the melt and DFT then relaxed. One cell's values scatter about the glass's. Springs kept the hot anions from pairing. So fast a quench leaves more disorder than a real glass has, and the composition may really crystallise or unmix. VASP then calculated the cells in r²SCAN+rVV10 at one k-point, without spin. A cell counts as relaxed if no force is over 0.15 eV/Å. A learned potential proposes how the ions follow a strain or a field, and directions in which it slides are pinned. That can leave one cell's modulus a fifth too high. The moduli are Voigt's averages, an upper bound. Neighbours are counted within 1.32 times the cation's usual distance to its three nearest anions, and their means are over the cations. The mean bond length averages each kind of bond's median. The formation energy is from the elements' crystals and molecules, whose runs had their own cutoff and k-meshes, with no correction. The electrons' responses are plain r²SCAN's. The spectrum is of independent electrons on a finer mesh, with the empty bands raised by HSE06's shift. Tauc's line is fitted where α is 30,000 to 200,000 per cm, and no gap is given where it ends well below the cells' lowest transitions. The index is at 633 nm, from ε∞ in a finite field, with that spectrum's dispersion.", "check_against_measurements": {"summary": "Against measurements on dense films and bulk glasses of oxides and oxynitrides, this method's mean error, and its root-mean-square error in a change, were: density 1% low and 5% (45 cases); Young's modulus 18% low and 21% (29 cases); index 1% high and 3% (34 cases); dielectric constant κ 3% low and 37% (76 cases); Tauc gap 13% low and 23% (31 cases, and 1 with no value). Over amorphous materials of all sorts, they were 1% high and 2% for 50 bond lengths, and 1% high and 13% for 53 coordination numbers. No formation energy or thermal conductivity was compared.", "properties": {"density": {"bar": "met", "least_change_taken_as_resolved": "12%"}, "Young's modulus": {"bar": "missed, with an error in a change of 21% (23% among films), against a bar of 11% and 64% for predicting no change", "least_change_taken_as_resolved": "26%"}, "refractive index": {"bar": "missed, with an error in a change of 4.1% among films, against a bar of 3.5% and 19% for predicting no change", "least_change_taken_as_resolved": "7%"}, "dielectric constant κ": {"bar": "missed, with an error in a change of 37% (45% among films), against a bar of 15% and 90% for predicting no change", "least_change_taken_as_resolved": "57%"}, "Tauc gap": {"bar": "missed, with an error in a change of 23%, against a bar of 9% and 39% for predicting no change", "least_change_taken_as_resolved": "26%"}, "mean bond length": {"bar": "missed, with an error in a change of 2.7% among films, against a bar of 2% and 22% for predicting no change", "least_change_taken_as_resolved": "4%"}, "mean coordination number": {"bar": "missed, with an error in a change of 13% (15% among films), against a bar of 10% and 69% for predicting no change", "least_change_taken_as_resolved": "17%"}}}, "atoms_in_the_cell": {"Nb": 6, "O": 69, "Si": 8, "Ta": 8, "Ti": 9}, "density_g_per_cm3": 4.268, "youngs_modulus_gpa": 63.284, "mean_coordination": 5.0, "mean_bond_length_angstrom": 1.865, "formation_energy_ev_per_atom": -3.009, "static_dielectric_constant": 14.846, "refractive_index": 1.945, "tauc_gap_ev": 4.466, "bulk_modulus_gpa": 45.686, "shear_modulus_gpa": 24.932, "electronic_dielectric_constant": 3.627, "hse06_gap_between_levels_at_gamma_ev": 4.45, "failures": [], "structure_from_the_learned_potential": {"cubic_cell_side_angstrom": 11.396, "positions_angstrom": {"Nb": [[2.094, 7.855, 9.639], [0.137, 9.002, 6.757], [9.71, 5.755, 5.151], [8.486, 6.453, 1.536], [0.272, 10.535, 11.115], [1.602, 5.022, 5.551]], "O": [[9.39, 1.389, 3.799], [2.767, 10.906, 3.366], [9.613, 6.839, 3.436], [2.43, 0.31, 10.403], [5.325, 4.401, 3.262], [4.276, 9.013, 4.916], [1.879, 10.113, 6.813], [5.823, 9.001, 9.456], [6.552, 7.67, 5.131], [9.015, 2.754, 7.169], [4.382, 11.301, 8.672], [2.572, 6.222, 9.688], [4.67, 6.937, 3.497], [5.711, 9.577, 6.912], [0.198, 8.212, 2.32], [5.35, 5.246, 5.88], [4.685, 4.707, 8.379], [0.649, 0.91, 3.403], [4.932, 2.233, 7.504], [6.99, 6.429, 2.499], [3.97, 0.082, 5.89], [7.455, 11.147, 10.796], [0.832, 8.013, 11.197], [9.329, 5.645, 6.99], [2.635, 3.408, 7.668], [2.513, 7.164, 1.698], [8.033, 11.021, 2.228], [1.101, 10.553, 1.402], [8.992, 2.261, 11.286], [4.372, 4.96, 1.057], [0.421, 5.767, 1.306], [10.283, 7.887, 5.789], [1.802, 1.019, 7.795], [3.401, 8.947, 8.372], [6.915, 3.818, 1.198], [0.11, 3.539, 11.379], [3.877, 2.623, 9.96], [6.96, 0.588, 8.149], [8.865, 8.208, 1.165], [5.099, 7.14, 7.654], [9.433, 0.99, 9.049], [10.179, 4.006, 4.833], [6.367, 9.081, 0.808], [4.79, 2.423, 1.304], [9.45, 4.171, 9.618], [2.545, 4.983, 3.767], [2.399, 1.398, 1.45], [9.914, 10.092, 11.331], [0.346, 4.522, 6.98], [11.395, 3.41, 2.612], [1.397, 3.102, 5.215], [0.395, 6.166, 4.803], [9.71, 9.826, 3.945], [2.97, 5.931, 6.535], [6.737, 10.274, 4.551], [7.915, 5.276, 4.692], [7.854, 5.893, 11.222], [11.068, 1.534, 6.051], [11.39, 0.906, 10.907], [6.928, 2.907, 9.918], [0.97, 9.124, 4.859], [9.488, 4.684, 1.288], [3.487, 8.731, 10.915], [8.521, 0.22, 5.929], [1.029, 9.914, 9.433], [0.838, 7.809, 8.045], [11.3, 2.735, 8.56], [4.783, 11.338, 0.106], [10.547, 10.419, 7.299]], "Si": [[0.954, 7.289, 1.259], [5.904, 9.133, 5.3], [5.015, 8.665, 8.116], [4.486, 5.741, 7.154], [11.09, 4.321, 1.33], [1.717, 0.288, 2.398], [5.405, 3.849, 1.714], [4.041, 3.225, 8.448]], "Ta": [[8.067, 9.979, 0.761], [8.024, 3.929, 11.033], [2.5, 10.968, 8.631], [2.876, 10.208, 5.109], [6.205, 5.925, 4.345], [3.573, 5.877, 2.532], [3.711, 1.428, 0.064], [10.953, 2.297, 4.146]], "Ti": [[5.065, 9.545, 11.025], [5.352, 0.517, 7.302], [10.776, 8.359, 3.924], [1.101, 2.604, 7.113], [10.585, 2.441, 10.269], [9.951, 4.101, 7.824], [7.749, 1.167, 9.681], [9.627, 0.924, 7.098], [8.453, 11.082, 4.137]]}}, "structure_relaxed_by_dft": {"cubic_cell_side_angstrom": 11.357, "positions_angstrom": {"Nb": [[2.114, 7.828, 9.59], [0.119, 8.978, 6.777], [9.704, 5.752, 5.167], [8.475, 6.423, 1.542], [0.314, 10.452, 11.048], [1.649, 4.985, 5.583]], "O": [[9.338, 1.418, 3.783], [2.787, 10.881, 3.367], [9.597, 6.814, 3.445], [2.427, 0.189, 10.401], [5.283, 4.391, 3.255], [4.243, 8.964, 4.933], [1.805, 10.117, 6.803], [5.861, 8.973, 9.415], [6.543, 7.654, 5.121], [8.966, 2.736, 7.142], [4.434, 11.255, 8.697], [2.571, 6.188, 9.68], [4.647, 6.926, 3.51], [5.735, 9.571, 6.879], [0.177, 8.191, 2.322], [5.341, 5.201, 5.868], [4.641, 4.697, 8.368], [0.636, 0.878, 3.398], [4.91, 2.223, 7.482], [6.968, 6.415, 2.503], [3.918, 0.052, 5.951], [7.388, 11.061, 10.722], [0.852, 8.035, 11.159], [9.283, 5.635, 6.996], [2.631, 3.463, 7.449], [2.51, 7.167, 1.714], [8.018, 11.009, 2.179], [1.102, 10.486, 1.401], [8.956, 2.229, 11.276], [4.356, 4.973, 1.037], [0.41, 5.773, 1.265], [10.22, 7.875, 5.769], [1.881, 1.075, 7.829], [3.422, 8.915, 8.275], [6.894, 3.821, 1.225], [0.131, 3.518, 11.316], [3.728, 2.605, 9.853], [6.979, 0.604, 8.09], [8.864, 8.176, 1.169], [5.156, 7.114, 7.636], [9.39, 0.987, 9.047], [10.156, 4.001, 4.809], [6.349, 9.026, 0.817], [4.747, 2.432, 1.272], [9.394, 4.135, 9.593], [2.534, 4.957, 3.797], [2.373, 1.388, 1.434], [9.898, 10.052, 11.256], [0.315, 4.467, 6.96], [0.032, 3.406, 2.592], [1.352, 3.052, 5.182], [0.432, 6.149, 4.886], [9.67, 9.843, 3.931], [2.985, 5.988, 6.529], [6.675, 10.255, 4.474], [7.906, 5.27, 4.691], [7.834, 5.877, 11.194], [11.008, 1.49, 6.041], [0.027, 0.878, 10.852], [6.871, 2.88, 9.916], [0.956, 9.083, 4.866], [9.464, 4.648, 1.277], [3.501, 8.734, 10.825], [8.439, 0.214, 5.891], [1.016, 9.87, 9.333], [0.834, 7.749, 8.014], [11.253, 2.691, 8.534], [4.791, 11.331, 0.12], [10.442, 10.381, 7.296]], "Si": [[0.96, 7.292, 1.259], [5.88, 9.116, 5.265], [5.049, 8.643, 8.076], [4.496, 5.737, 7.138], [11.074, 4.307, 1.304], [1.712, 0.268, 2.388], [5.37, 3.849, 1.7], [3.962, 3.228, 8.357]], "Ta": [[8.057, 9.929, 0.737], [8.001, 3.907, 11.014], [2.537, 10.912, 8.584], [2.834, 10.156, 5.101], [6.194, 5.91, 4.332], [3.559, 5.853, 2.545], [3.67, 1.425, 0.034], [10.931, 2.303, 4.128]], "Ti": [[5.091, 9.543, 10.971], [5.344, 0.514, 7.281], [10.711, 8.368, 3.921], [1.049, 2.549, 7.062], [10.551, 2.381, 10.244], [9.895, 4.079, 7.802], [7.695, 1.156, 9.662], [9.54, 0.882, 7.089], [8.392, 11.094, 4.091]]}}, "run_times": ["melt and quench on the learned potential PET-MAD-S 1.6 (with VASP's single points, to correct its pressure), 6 runs (100 to 103 atoms): 4,475 to 7,613 s each on 4 vCPUs (AMD EPYC, Intel Xeon).", "r²SCAN+rVV10 relaxation in VASP, 6 runs (100 to 103 atoms): 353 to 2,531 s each on 16 vCPUs (AMD EPYC, Intel Xeon).", "r²SCAN response to a field in VASP, 4 runs (100 to 103 atoms): 2,067 to 3,772 s each on 16 vCPUs (AMD EPYC).", "r²SCAN+rVV10 force constants in VASP, 4 runs (100 to 103 atoms): 532 to 883 s each on 16 vCPUs (AMD EPYC).", "r²SCAN+rVV10 elastic constants in VASP, 6 runs (100 to 103 atoms): 902 to 4,324 s each on 16 vCPUs (AMD EPYC, Intel Xeon).", "HSE06 levels in VASP, 4 runs (100 to 103 atoms): 202 to 349 s each on 16 vCPUs (AMD EPYC, Intel Xeon).", "r²SCAN optical spectrum in VASP, 4 runs (100 to 103 atoms): 577 to 1,086 s each on 16 vCPUs (AMD EPYC).", "r²SCAN response to a field in VASP (again, by damped steps, as the Born charges had missed their sum rule) (100 atoms): 3,472 s on 16 vCPUs (Intel Xeon)."]}